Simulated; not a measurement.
{"reaction": "AlHF2 → AlF2 + H", "what": "Loss of H from difluorohydridoaluminium as a radical, in the gas", "about": "Each species is calculated as one uncharged molecule in vacuum, in its lowest form found, whatever its form in a real solid, liquid or vapour. Molecules are chosen to fill series, and some have never been made.", "series": ["Loss of H from MHF2 as a radical, in the gas", "Loss of X from AlF2X as a radical, in the gas", "Loss of H from AlHZ2 as a radical, in the gas", "Loss of H from AlHₙF₃₋ₙ as a radical, in the gas"], "method": {"program": "The DFT code, in Gaussian basis sets, with all electrons and scalar relativity (X2C).", "structures": "Shapes, conformers and spins were searched with the learned potential OrbMol-v2. The lowest few of each spin were then relaxed in PBE0-D3(BJ), which also gave the harmonic vibrations. That used x2c-TZVPPall on C and H, and the energies' basis on other atoms.", "energies": "Single points on those structures, each with a search for lower electronic states, in x2c-TZVPPall (quadruple zeta from K on) with added diffuse functions, and with no counterpoise correction. Open shells are unrestricted, and so is a singlet where that lowers it. Each species has the spin that is lowest in ωB97M-V, which is the main method. ωB97M(2) is a double hybrid.", "CCSD(T)": "On restricted Hartree–Fock orbitals, in x2c-TZVPPall, plus MP2's change on going to x2c-QZVPPall with added diffuse functions. Hf to Hg instead have cc-pwCVTZ-PP and cc-pwCVQZ-PP, with core potentials. The valence is correlated, with any shells just under it, and the rest is frozen. It isn't extrapolated to a complete basis.", "thermal_terms": "An ideal gas at 1 bar, of rigid rotors with PBE0-D3(BJ)'s unscaled harmonic vibrations. The entropy of modes under about 100 cm⁻¹ is damped by Grimme's formula. Only one conformer counts, so entropies and free energies of floppy molecules are rough. All the methods share these terms, and the spin–orbit shift.", "charges_and_bond_orders": "Intrinsic charges and spin populations come from the DFT code's own form of intrinsic atomic orbitals, and bond orders are Wiberg–Mayer indices in similar orbitals.", "spin_orbit_coupling": "Only degenerate radicals' first-order lowering is counted, from their PBE0 orbitals, or for a free atom from the DFT code's built-in PBE atom."}, "check_against_measurements": "This reaction counts as unchecked, as the check had too few cases like it. On 36 measured main-group bond enthalpies (nearly all to H, halogens or alkyls, and none of them to Ga or In), ωB97M-V is off by a mean of 10 kJ/mol (3.1%), and passes the marks that were set beforehand.", "check_of_the_search": "Of 139 random reactions that were searched again, with 2.5 times the effort and other random starts, 0 of 263 species and 2 of 32 saddles came out over 4 kJ/mol lower. The largest fall in a barrier was 41 kJ/mol (13%). The reaction enthalpies moved by a mean of 0.1 kJ/mol (0.04%). That leaves out 1 whose repeat hadn't ended.", "products_less_reactants": {"enthalpy_at_298_K_kJ_per_mol": {"ωB97M-V": 365.7, "PBE0-D3(BJ)": 339.2, "r²SCAN-D4": 342.0, "ωB97M(2)": 355.3, "CCSD(T)": 360.9}, "agreement": "The 5 values agree on its sign. They span 27 kJ/mol, or 7% of ωB97M-V's.", "its_parts_kJ_per_mol": {"ωB97M-V electronic energy": 379.8, "spin–orbit shift": 0.0, "PBE0-D3(BJ) zero-point energy": -19.5, "heating to 298 K": 5.4}, "PBE0-D3(BJ)_entropy_at_298_K_J_per_mol_K": 115, "ωB97M-V_Gibbs_energy_at_1_bar_kJ_per_mol": {"298 K": 331, "500 K": 307, "700 K": 283}, "D3(BJ)_dispersion's_part_of_PBE0's_value_kJ_per_mol": 0.7}, "the_broken_bond_in_PBE0-D3(BJ)": {"ligand": "H", "distances_Å": {"Al–H": 1.557}, "bond_order": 0.89, "relaxed_force_constant_N_per_m": 236, "ligand's_intrinsic_charge_e": -0.25, "ligand's_Bader_charge_e": -0.69, "electronic_energy_to_part_the_unrelaxed_fragments_kJ_per_mol": 352, "their_relaxation_afterwards_kJ_per_mol": {"the rest": 0, "the ligand": 0}}, "ceilings_on_the_rate": {"method": "A rough ceiling, as no path was searched: the equilibrium constant, times the rate at which the two products would rejoin if every collision of hard spheres 5 Å across did so, and at most kT/h. A barrier to rejoining, a change of spin or the need to line up makes the real rate lower, perhaps by powers of ten. It's the forward rate alone, in the high-pressure limit, so a small molecule at a reactor's pressure can be far slower, and a surface far faster. The rates aren't checked against measurements, and an error of 10 kJ/mol changes one 8-fold at 300 °C. The methods share their entropies, whose error can be tenfold too, and isn't in the spread.", "200 °C": {"log10_of_the_rate_per_s": {"ωB97M-V": -23.7, "PBE0-D3(BJ)": -20.8, "r²SCAN-D4": -21.1, "ωB97M(2)": -22.6, "CCSD(T)": -23.2}, "spread_across_methods_in_powers_of_ten": 2.9, "in_ωB97M-V": {"set_by": "the products' parting", "ΔH_kJ_per_mol": 367, "log10_of_the_prefactor_of_exp(−ΔH/RT)_per_s": 16.9}}, "300 °C": {"log10_of_the_rate_per_s": {"ωB97M-V": -16.7, "PBE0-D3(BJ)": -14.2, "r²SCAN-D4": -14.5, "ωB97M(2)": -15.7, "CCSD(T)": -16.2}, "spread_across_methods_in_powers_of_ten": 2.4, "in_ωB97M-V": {"set_by": "the products' parting", "ΔH_kJ_per_mol": 368, "log10_of_the_prefactor_of_exp(−ΔH/RT)_per_s": 16.9}}, "400 °C": {"log10_of_the_rate_per_s": {"ωB97M-V": -11.7, "PBE0-D3(BJ)": -9.7, "r²SCAN-D4": -9.9, "ωB97M(2)": -10.9, "CCSD(T)": -11.3}, "spread_across_methods_in_powers_of_ten": 2.1, "in_ωB97M-V": {"set_by": "the products' parting", "ΔH_kJ_per_mol": 369, "log10_of_the_prefactor_of_exp(−ΔH/RT)_per_s": 16.9}}}, "species": [{"species": "AlHF2", "name": "difluorohydridoaluminium", "formula": "HAlF2", "spin": "singlet", "starts_relaxed": {"by the learned potential": 16, "by DFT, until clearly higher": 3}, "in_PBE0-D3(BJ)": {"bonds_to_the_centre": [{"ligand": "H", "count": 1, "distances_Å": {"Al–H": 1.557}, "bond_order": 0.89, "relaxed_force_constant_N_per_m": 236, "ligand's_intrinsic_charge_e": -0.25}, {"ligand": "F", "count": 2, "distances_Å": {"Al–F": 1.639}, "bond_order": 0.66, "relaxed_force_constant_N_per_m": 479, "ligand's_intrinsic_charge_e": -0.61}], "angles_degrees": {"F–Al–F": [118], "F–Al–H": [121]}, "centre's_charge_e": {"intrinsic": 1.47, "Bader": 2.44}, "dipole_moment_D": 1.41, "highest_filled_level_eV": -10.16, "orbital_gap_eV": 9.16, "zero_point_energy_kJ_per_mol": 30.7, "entropy_at_298_K_J_per_mol_K": 265, "strongest_harmonic_infrared_bands_[cm⁻¹,km/mol]": [[493, 198], [653, 80], [777, 74], [924, 201], [2031, 76]], "atoms_Å": "Al 0.000 0.000 0.000; H 0.306 0.934 -1.208; F 1.148 -0.331 1.122; F -1.480 -0.680 0.186"}}, {"species": "AlF2", "name": "aluminium difluoride", "formula": "AlF2", "spin": "doublet", "⟨S²⟩_in_ωB97M-V": 0.751, "starts_relaxed": {"by the learned potential": 8, "by DFT, until clearly higher": 3}, "in_PBE0-D3(BJ)": {"bonds_to_the_centre": [{"ligand": "F", "count": 2, "distances_Å": {"Al–F": 1.647}, "bond_order": 0.69, "relaxed_force_constant_N_per_m": 449, "ligand's_intrinsic_charge_e": -0.61}], "angles_degrees": {"F–Al–F": [120]}, "centre's_charge_e": {"intrinsic": 1.21, "Bader": 1.78}, "centre's_intrinsic_spin_population": 0.9, "dipole_moment_D": 1.82, "highest_filled_level_eV": -7.08, "orbital_gap_eV": 3.69, "zero_point_energy_kJ_per_mol": 11.2, "entropy_at_298_K_J_per_mol_K": 266, "strongest_harmonic_infrared_bands_[cm⁻¹,km/mol]": [[230, 36], [748, 71], [897, 154]], "atoms_Å": "Al 0.000 0.000 0.000; F -0.377 0.894 1.331; F 1.577 -0.243 -0.406"}}, {"species": "H", "name": "hydrogen atom", "formula": "H", "smiles": "[H]", "spin": "doublet", "⟨S²⟩_in_ωB97M-V": 0.75}], "run_times": ["search over shapes, conformers and spins, with the learned potential OrbMol-v2, 2 runs (3 to 4 atoms): 14 to 15 s each on 4 vCPUs (AMD EPYC).", "PBE0-D3(BJ) relaxations and vibrations, in the DFT code, 3 runs (1 to 4 atoms): 4 to 58 s each on 4 vCPUs (AMD EPYC, Intel Xeon).", "single points in four functionals, with PBE0's charges and bond orders, in the DFT code, 3 runs (1 to 4 atoms): 7 to 21 s each on 4 vCPUs (AMD EPYC, Intel Xeon).", "CCSD(T) in a triple-zeta basis, and MP2 in a quadruple-zeta one, in the DFT code, 3 runs (1 to 4 atoms): 2 to 10 s each on 4 vCPUs (AMD EPYC).", "PBE0-D3(BJ) single points of the two unrelaxed fragments, in the DFT code (3 atoms): 5 s on 4 vCPUs (AMD EPYC)."]}